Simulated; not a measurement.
{"material": "Sc on 6H-SiC(0001)", "family": "contacts to silicon carbide", "design": {"semiconductor": "6H-SiC", "face": "(0001)", "contact": "Sc"}, "name": "Sc on 6H-SiC(0001)", "semiconductor": "6H-SiC", "semiconductor_face": "(0001)", "contact": "Sc", "contact_structure": "hcp", "contact_space_group": "P6_3/mmc", "spin": "none, so any magnetic order is left out", "terminating_element": null, "segregated_element": null, "method": "Periodic cells of alternating semiconductor and contact, each with two interfaces and its own orientation of the contact, which takes the strain. The learned potential PET-MAD chose each cell's endings and arrangement. Our DFT code then relaxed all but the semiconductor's middle in r²SCAN (PAW, 480 eV). A barrier joins r²SCAN's Fermi level to the bulk's HSE06 band edges through the electrostatic potential in that middle, with spin–orbit coupling in the valence edge. It is the named face's, and the interface energy is the mean of that face's and the opposite one's. The interface energy is against the bulk semiconductor and the strained contact, whose strain energy is the learned potential's, at the chemical potentials given, which are in the middle of any range that is left free, and against the pure element for any added atoms. That with no reservoir has each cell at the potentials that favour it least, of those that the two crystals allow. A relaxation has settled once its forces are under 0.12 eV/Å and the next step promises under 0.03 eV, or once they are under 0.35 eV/Å and two steps have gained under 0.03 eV.", "check_against_measurements": {"summary": "This method failed its comparison with measurements on such contacts. Against 8 published barriers of cleanly laid or reacted contacts on bare 6H-SiC, it was 0.39 eV off (root mean square), and 0.18 eV too high on average. Seven more, on oxygen-covered 3C-SiC, were 0.71 eV too low. Over all 15, the difference between two contacts was 0.51 eV off, which is worse than the 0.41 eV of predicting none, and had the right sign in only 12 of 23 pairs that differ by 0.2 eV or more. Most compounds, and interface energies, are unchecked. The calculated gaps are 0.11 to 0.14 eV under the measured ones in Hara's thesis (Kyoto University). So these values are this method's, and aren't known to be a real contact's.", "properties": {}}, "notes": ["on this polar face the barrier is rough, as the potential's slope in the semiconductor's middle is followed in a straight line to the face", "every interface is clean and at 0 K; the search lets the outer 3 to 4 Å of each crystal mix, which for a reactive metal can take up most or all of the contact, as that may be only 11 Å thick", "the search is short and can miss the lowest arrangement, and the barriers have no image lowering or band bending", "the k-mesh is shifted to leave out the zone's centre, so states at a band's very edge aren't sampled; a negative barrier means that the Fermi level lies in the band, and its size is rough", "VASP supplied the band edges' small steps from the k-mesh to the true extrema, and the spin–orbit shift", "the search could add or remove outer atoms, so the element that meets the contact needn't be the one that usually ends this face"], "caution": "Some of these results are doubtful; see the notes after them.", "electron_barrier_eV": 1.1, "hole_barrier_eV": 1.81, "hse06_band_gap_eV": 2.91, "interface_energy_J_per_m2": -0.42, "interface_energy_with_no_reservoir_J_per_m2": -0.22, "values_are": "means over the cells", "cells_without_a_result": 0, "barrier_standard_error_eV": 0.19, "barrier_standard_error_is": "from the 0.27 eV by which such a contact's cells usually scatter", "chemical_potentials_against_the_elements_eV": {"Si": -0.36, "C": -0.36, "Sc": 0.0}, "cells": [{"contact_face": "(0001)", "contact_strains_percent": [6.7, 6.7], "area_angstrom2": 32.8, "formula": "C34Sc23Si32", "electron_barrier_eV": 1.01, "hole_barrier_eV": 1.9, "interface_energy_J_per_m2": -0.59, "rough_electron_barrier_at_the_opposite_face_eV": 0.68, "k_mesh": [6, 6, 1], "largest_force_eV_per_angstrom": 0.076, "relaxation_settled": true, "thickest_mixed_layer_angstrom": 1.9, "contact_atoms": 23, "contact_atoms_over_3.6_angstrom_from_the_semiconductors": 12, "structure_from_the_learned_potential": {"lattice_angstrom": [[6.153, 0.0, 0.0], [-3.077, 5.329, 0.0], [-1.543, 1.779, 37.907]], "species": ["Sc", "Sc", "Sc", "Sc", "Sc", "Sc", "Sc", "C", "C", "C", "C", "Si", "Si", "Si", "Si", "C", "C", "C", "C", "Si", "Si", "Si", "Si", "C", "C", "C", "C", "Si", "Si", "Si", "Si", "C", "C", "C", "C", "Si", "Si", "Si", "Si", "C", "C", "C", "C", "Si", "Si", "Si", "Si", "C", "C", "C", "C", "Si", "Si", "Si", "Si", "C", "C", "C", "C", "Si", "Si", "Si", "Si", "C", "C", "C", "C", "Si", "Si", "Si", "Si", "Sc", "Sc", "Sc", "Sc", "C", "C", "Sc", "Sc", "Sc", "Sc", "Sc", "Sc", "Sc", "Sc", "Sc", "Sc", "Sc", "Sc"], "cartesian_positions_angstrom": [[-1.101, 5.253, -14.839], [5.101, 1.673, -14.842], [2.018, 3.514, -14.826], [-1.584, 2.749, -12.081], [-3.075, 5.329, -12.129], [3.177, -0.008, -12.081], [1.492, 2.584, -12.036], [-0.0, 3.553, -10.416], [3.074, 3.552, -10.416], [1.54, 0.884, -10.414], [4.618, 0.891, -10.416], [-1.537, 4.446, -9.745], [3.079, 1.774, -9.742], [1.544, 4.438, -9.743], [-0.008, 1.773, -9.742], [-1.539, 4.439, -7.868], [1.537, 4.441, -7.867], [3.076, 1.776, -7.867], [-0.0, 1.776, -7.867], [1.538, 2.664, -7.228], [-1.539, 2.664, -7.227], [-0.0, -0.001, -7.228], [3.076, -0.001, -7.228], [-0.001, -0.0, -5.347], [4.614, 2.664, -5.347], [3.075, -0.0, -5.348], [1.537, 2.664, -5.348], [1.538, 4.44, -4.714], [3.076, 1.776, -4.714], [-1.539, 4.44, -4.714], [-0.0, 1.776, -4.714], [1.538, 4.441, -2.831], [3.077, 1.776, -2.831], [-1.538, 4.441, -2.831], [0.0, 1.776, -2.831], [0.0, 3.553, -2.204], [1.538, 0.888, -2.204], [3.077, 3.553, -2.204], [4.615, 0.888, -2.204], [0.0, 3.553, -0.317], [1.538, 0.888, -0.317], [3.077, 3.553, -0.317], [4.615, 0.888, -0.317], [0.0, 0.0, 0.314], [4.615, 2.664, 0.314], [3.077, 0.0, 0.314], [1.538, 2.664, 0.314], [0.0, 0.0, 2.206], [4.615, 2.664, 2.206], [3.077, 0.0, 2.206], [1.538, 2.664, 2.206], [0.0, 3.553, 2.831], [1.538, 0.888, 2.831], [3.077, 3.553, 2.831], [4.615, 0.888, 2.831], [-0.001, 3.553, 4.728], [1.537, 0.891, 4.729], [3.077, 3.553, 4.729], [4.617, 0.887, 4.73], [1.536, 4.438, 5.344], [3.078, 1.775, 5.34], [-1.538, 4.444, 5.34], [-0.001, 1.78, 5.348], [3.082, 1.77, 7.236], [-1.54, 4.451, 7.239], [1.531, 4.432, 7.244], [-0.004, 1.786, 7.251], [3.071, 5.326, 7.823], [1.556, 2.651, 7.842], [4.6, 2.682, 7.843], [-0.005, 5.327, 7.86], [-0.028, 1.786, 9.889], [1.555, 4.416, 9.964], [-1.598, 4.513, 10.035], [3.155, 1.716, 10.042], [4.742, 0.918, 11.365], [2.696, 5.311, 11.727], [3.522, 3.492, 12.76], [0.518, 5.169, 12.878], [0.441, 1.704, 12.874], [2.509, 1.725, 15.424], [-0.579, 3.472, 15.445], [2.535, 5.234, 15.464], [0.465, 5.254, 17.966], [0.463, 1.694, 17.976], [3.533, 3.475, 17.987], [2.52, 1.699, 20.522], [-0.563, 3.481, 20.518], [2.505, 5.265, 20.524]]}, "structure_relaxed_in_r2scan": {"lattice_angstrom": [[6.153, 0.0, 0.0], [-3.077, 5.329, 0.0], [-1.543, 1.748, 37.861]], "species": ["Sc", "Sc", "Sc", "Sc", "Sc", "Sc", "Sc", "C", "C", "C", "C", "Si", "Si", "Si", "Si", "C", "C", "C", "C", "Si", "Si", "Si", "Si", "C", "C", "C", "C", "Si", "Si", "Si", "Si", "C", "C", "C", "C", "Si", "Si", "Si", "Si", "C", "C", "C", "C", "Si", "Si", "Si", "Si", "C", "C", "C", "C", "Si", "Si", "Si", "Si", "C", "C", "C", "C", "Si", "Si", "Si", "Si", "C", "C", "C", "C", "Si", "Si", "Si", "Si", "Sc", "Sc", "Sc", "Sc", "C", "C", "Sc", "Sc", "Sc", "Sc", "Sc", "Sc", "Sc", "Sc", "Sc", "Sc", "Sc", "Sc"], "cartesian_positions_angstrom": [[-1.033, 5.294, -14.823], [5.089, 1.762, -14.835], [2.01, 3.512, -14.83], [-1.582, 2.748, -12.05], [-3.084, 5.318, -12.181], [3.168, -0.004, -12.044], [1.484, 2.583, -12.036], [-0.0, 3.549, -10.409], [3.072, 3.549, -10.406], [1.541, 0.883, -10.405], [4.616, 0.89, -10.407], [-1.544, 4.444, -9.756], [3.077, 1.774, -9.743], [1.546, 4.44, -9.755], [-0.004, 1.766, -9.754], [-1.538, 4.439, -7.87], [1.538, 4.439, -7.87], [3.077, 1.775, -7.864], [0.0, 1.775, -7.869], [1.537, 2.664, -7.236], [-1.537, 2.664, -7.236], [-0.0, -0.002, -7.237], [3.076, -0.003, -7.236], [-0.0, -0.001, -5.346], [4.615, 2.664, -5.345], [3.076, -0.001, -5.346], [1.538, 2.664, -5.346], [1.538, 4.44, -4.717], [3.077, 1.776, -4.717], [-1.538, 4.44, -4.717], [-0.0, 1.776, -4.717], [1.538, 4.441, -2.831], [3.077, 1.776, -2.831], [-1.538, 4.441, -2.831], [0.0, 1.776, -2.831], [0.0, 3.553, -2.204], [1.538, 0.888, -2.204], [3.077, 3.553, -2.204], [4.615, 0.888, -2.204], [0.0, 3.553, -0.317], [1.538, 0.888, -0.317], [3.077, 3.553, -0.317], [4.615, 0.888, -0.317], [0.0, 0.0, 0.314], [4.615, 2.664, 0.314], [3.077, 0.0, 0.314], [1.538, 2.664, 0.314], [0.0, 0.0, 2.206], [4.615, 2.664, 2.206], [3.077, 0.0, 2.206], [1.538, 2.664, 2.206], [0.0, 3.553, 2.831], [1.538, 0.888, 2.831], [3.077, 3.553, 2.831], [4.615, 0.888, 2.831], [-0.003, 3.55, 4.721], [1.536, 0.887, 4.721], [3.076, 3.55, 4.719], [4.616, 0.885, 4.718], [1.536, 4.436, 5.34], [3.078, 1.772, 5.337], [-1.54, 4.44, 5.342], [-0.003, 1.774, 5.35], [3.08, 1.767, 7.213], [-1.542, 4.443, 7.233], [1.532, 4.428, 7.22], [-0.006, 1.775, 7.242], [3.063, 5.315, 7.834], [1.556, 2.652, 7.866], [4.596, 2.672, 7.857], [0.001, 5.328, 7.874], [-0.024, 1.745, 9.906], [1.549, 4.392, 10.032], [-1.589, 4.494, 10.01], [3.108, 1.726, 10.155], [4.712, 0.931, 11.397], [2.66, 5.34, 11.775], [3.546, 3.54, 12.764], [0.534, 5.206, 12.97], [0.433, 1.732, 12.926], [2.533, 1.765, 15.459], [-0.583, 3.49, 15.499], [2.57, 5.239, 15.528], [0.475, 5.271, 17.989], [0.48, 1.715, 17.99], [3.549, 3.487, 18.036], [2.523, 1.711, 20.508], [-0.541, 3.493, 20.506], [2.525, 5.279, 20.494]]}}, {"contact_face": "(0001)", "contact_strains_percent": [4.8, 4.8], "area_angstrom2": 73.8, "formula": "C80Sc49Si74", "electron_barrier_eV": 1.18, "hole_barrier_eV": 1.73, "interface_energy_J_per_m2": -0.25, "rough_electron_barrier_at_the_opposite_face_eV": 0.9, "depth_of_the_deepest_atom_whose_bonding_differs_from_the_bulks_angstrom": 5.1, "k_mesh": [4, 4, 1], "largest_force_eV_per_angstrom": 0.093, "relaxation_settled": true, "thickest_mixed_layer_angstrom": 2.3, "contact_atoms": 49, "contact_atoms_over_3.6_angstrom_from_the_semiconductors": 22, "structure_from_the_learned_potential": {"lattice_angstrom": [[9.23, 0.0, 0.0], [-4.615, 7.993, 0.0], [-0.615, 1.468, 38.106]], "species": ["Sc", "Sc", "Sc", "Sc", "Sc", "Sc", "Sc", "C", "Si", "Sc", "Sc", "Sc", "Sc", "Sc", "Sc", "Sc", "C", "C", "C", "C", "C", "C", "C", "C", "C", "Si", "Si", "Si", "Si", "Si", "Si", "Si", "Si", "Si", "C", "C", "C", "C", "C", "C", "C", "C", "C", "Si", "Si", "Si", "Si", "Si", "Si", "Si", "Si", "Si", "C", "C", "C", "C", "C", "C", "C", "C", "C", "Si", "Si", "Si", "Si", "Si", "Si", "Si", "Si", "Si", "C", "C", "C", "C", "C", "C", "C", "C", "C", "Si", "Si", "Si", "Si", "Si", "Si", "Si", "Si", "Si", "C", "C", "C", "C", "C", "C", "C", "C", "C", "Si", "Si", "Si", "Si", "Si", "Si", "Si", "Si", "Si", "C", "C", "C", "C", "C", "C", "C", "C", "C", "Si", "Si", "Si", "Si", "Si", "Si", "Si", "Si", "Si", "C", "C", "C", "C", "C", "C", "C", "C", "C", "Si", "Si", "Si", "Si", "Si", "Si", "Si", "Si", "Si", "Si", "C", "C", "C", "C", "C", "C", "C", "C", "Si", "Si", "Si", "Si", "Si", "Si", "Si", "C", "Si", "Sc", "C", "Sc", "Sc", "Sc", "C", "Sc", "Sc", "Sc", "Si", "C", "C", "C", "C", "C", "Sc", "Sc", "Sc", "Sc", "Sc", "Sc", "Sc", "Sc", "Sc", "Sc", "Sc", "Sc", "Sc", "Sc", "Sc", "Sc", "Sc", "Sc", "Sc", "Sc", "Sc", "Sc", "Sc", "Sc", "Sc", "Sc", "Sc", "Sc"], "cartesian_positions_angstrom": [[1.906, 5.82, -14.936], [5.104, 3.244, -14.86], [7.64, 1.032, -14.844], [-1.095, 4.574, -14.824], [4.288, 0.02, -14.804], [-3.25, 6.996, -14.748], [1.606, 2.433, -14.552], [-1.319, 6.408, -13.544], [4.105, 5.391, -13.608], [0.127, 5.282, -12.108], [1.541, 7.948, -12.086], [-2.924, 5.346, -12.081], [-1.461, 2.651, -12.041], [3.005, 0.037, -12.013], [4.591, 7.859, -12.006], [4.395, 2.842, -11.972], [6.146, 3.56, -10.465], [7.691, 0.873, -10.457], [4.598, 0.902, -10.456], [-0.008, 3.561, -10.431], [1.509, 6.224, -10.429], [-1.523, 6.219, -10.402], [1.531, 0.845, -10.393], [4.661, 6.233, -10.37], [3.097, 3.542, -10.358], [1.57, 4.42, -9.804], [0.043, 1.788, -9.777], [6.143, 1.777, -9.775], [3.071, 7.053, -9.774], [4.594, 4.482, -9.744], [-1.527, 4.446, -9.738], [3.028, 1.79, -9.74], [-0.004, 7.104, -9.73], [-3.066, 7.093, -9.68], [1.532, 4.445, -7.892], [6.152, 1.776, -7.889], [-0.006, 1.774, -7.885], [3.074, 7.104, -7.882], [-1.546, 4.44, -7.862], [3.073, 1.765, -7.86], [4.624, 4.441, -7.86], [-0.004, 7.113, -7.855], [-3.066, 7.101, -7.819], [3.071, 5.324, -7.24], [1.533, 2.67, -7.241], [4.611, 2.664, -7.24], [0.003, 5.326, -7.238], [-1.538, 2.661, -7.242], [6.155, 0.0, -7.239], [-0.003, -0.0, -7.236], [-3.078, 5.324, -7.211], [3.079, 0.002, -7.208], [-0.004, 0.001, -5.348], [7.69, 2.663, -5.353], [6.153, 5.326, -5.332], [-1.537, 7.994, -5.33], [1.535, 2.665, -5.351], [-0.001, 5.329, -5.349], [1.539, 7.994, -5.351], [4.615, 2.663, -5.351], [3.074, 5.328, -5.35], [3.076, 7.105, -4.718], [6.153, 1.776, -4.719], [4.612, 4.439, -4.716], [-3.078, 7.106, -4.714], [-0.002, 1.776, -4.718], [-1.537, 4.439, -4.716], [0.002, 7.105, -4.716], [3.076, 1.779, -4.716], [1.537, 4.44, -4.718], [3.077, 7.105, -2.831], [6.153, 1.776, -2.831], [4.615, 4.441, -2.831], [-3.077, 7.105, -2.831], [0.0, 1.776, -2.831], [-1.538, 4.441, -2.831], [0.0, 7.105, -2.831], [3.077, 1.776, -2.831], [1.538, 4.441, -2.831], [1.538, 6.217, -2.204], [4.615, 0.888, -2.204], [3.077, 3.553, -2.204], [4.615, 6.217, -2.204], [7.692, 0.888, -2.204], [6.153, 3.553, -2.204], [-1.538, 6.217, -2.204], [1.538, 0.888, -2.204], [0.0, 3.553, -2.204], [1.538, 6.217, -0.317], [4.615, 0.888, -0.317], [3.077, 3.553, -0.317], [4.615, 6.217, -0.317], [7.692, 0.888, -0.317], [6.153, 3.553, -0.317], [-1.538, 6.217, -0.317], [1.538, 0.888, -0.317], [0.0, 3.553, -0.317], [0.0, 0.0, 0.314], [7.692, 2.664, 0.314], [6.153, 5.329, 0.314], [-1.538, 7.993, 0.314], [1.538, 2.664, 0.314], [0.0, 5.329, 0.314], [1.538, 7.993, 0.314], [4.615, 2.664, 0.314], [3.077, 5.329, 0.314], [0.0, 0.0, 2.206], [7.692, 2.664, 2.206], [6.153, 5.329, 2.206], [-1.538, 7.993, 2.206], [1.538, 2.664, 2.206], [0.0, 5.329, 2.206], [1.538, 7.993, 2.206], [4.615, 2.664, 2.206], [3.077, 5.329, 2.206], [1.538, 6.217, 2.831], [4.615, 0.888, 2.831], [3.077, 3.553, 2.831], [4.615, 6.217, 2.831], [7.692, 0.888, 2.831], [6.153, 3.553, 2.831], [-1.538, 6.217, 2.831], [1.538, 0.888, 2.831], [0.0, 3.553, 2.831], [1.53, 6.214, 4.713], [4.608, 0.912, 4.724], [3.089, 3.55, 4.75], [4.613, 6.195, 4.751], [7.683, 0.886, 4.739], [6.184, 3.573, 4.786], [-1.547, 6.266, 4.665], [1.51, 0.87, 4.767], [0.027, 3.516, 4.673], [3.072, 7.094, 5.334], [6.149, 1.775, 5.363], [4.625, 4.431, 5.424], [-3.084, 7.072, 5.398], [-0.027, 1.777, 5.398], [-1.447, 4.498, 5.252], [-0.009, 7.13, 5.306], [3.049, 1.767, 5.368], [1.531, 4.428, 5.318], [-0.475, 5.142, 7.234], [3.044, 7.071, 7.213], [1.352, 4.432, 7.214], [6.075, 1.721, 7.241], [2.988, 1.741, 7.26], [-0.092, 7.017, 7.2], [-0.084, 1.823, 7.352], [-3.102, 7.008, 7.332], [4.539, 4.379, 7.371], [4.583, 7.956, 7.824], [2.929, 5.305, 7.827], [3.054, -0.029, 7.916], [4.548, 2.544, 7.919], [1.483, 7.884, 7.897], [1.512, 2.708, 7.939], [7.498, 2.597, 8.088], [-1.603, 4.468, 8.537], [5.893, 5.343, 8.354], [0.799, 5.206, 9.606], [1.563, 3.03, 9.82], [-0.156, 1.606, 9.899], [3.492, 6.901, 10.057], [3.782, 3.777, 10.207], [5.369, 5.506, 10.204], [5.342, 0.872, 10.46], [-2.135, 6.97, 10.511], [-2.243, 3.846, 10.677], [2.26, 1.601, 10.857], [0.047, 6.885, 11.244], [-0.254, 5.519, 11.567], [7.672, 0.695, 11.632], [5.18, 2.894, 11.864], [-0.93, 2.014, 11.871], [0.633, 3.53, 12.249], [4.874, 4.988, 12.591], [1.817, 6.909, 12.652], [0.453, 0.406, 12.817], [3.709, 1.643, 12.999], [6.695, 2.179, 13.279], [-1.307, 6.167, 13.361], [0.49, 5.618, 15.723], [3.719, 6.837, 15.53], [5.536, 0.886, 15.746], [3.017, 3.427, 15.575], [-2.344, 8.027, 15.673], [-0.202, 2.311, 15.566], [6.271, 4.535, 15.658], [1.048, 3.73, 18.162], [4.314, 4.937, 18.19], [1.738, 7.152, 18.25], [3.652, 1.519, 18.18], [-1.581, 6.053, 18.116], [0.352, 0.333, 18.19], [6.992, 2.617, 18.113], [0.356, 5.619, 20.719], [3.688, 6.842, 20.941], [5.642, 1.163, 20.679], [2.958, 3.4, 20.76], [-2.213, 7.93, 20.638], [-0.226, 2.262, 20.761], [6.313, 4.509, 20.681]]}, "structure_relaxed_in_r2scan": {"lattice_angstrom": [[9.23, 0.0, 0.0], [-4.615, 7.993, 0.0], [-0.625, 1.472, 38.064]], "species": ["Sc", "Sc", "Sc", "Sc", "Sc", "Sc", "Sc", "C", "Si", "Sc", "Sc", "Sc", "Sc", "Sc", "Sc", "Sc", "C", "C", "C", "C", "C", "C", "C", "C", "C", "Si", "Si", "Si", "Si", "Si", "Si", "Si", "Si", "Si", "C", "C", "C", "C", "C", "C", "C", "C", "C", "Si", "Si", "Si", "Si", "Si", "Si", "Si", "Si", "Si", "C", "C", "C", "C", "C", "C", "C", "C", "C", "Si", "Si", "Si", "Si", "Si", "Si", "Si", "Si", "Si", "C", "C", "C", "C", "C", "C", "C", "C", "C", "Si", "Si", "Si", "Si", "Si", "Si", "Si", "Si", "Si", "C", "C", "C", "C", "C", "C", "C", "C", "C", "Si", "Si", "Si", "Si", "Si", "Si", "Si", "Si", "Si", "C", "C", "C", "C", "C", "C", "C", "C", "C", "Si", "Si", "Si", "Si", "Si", "Si", "Si", "Si", "Si", "C", "C", "C", "C", "C", "C", "C", "C", "C", "Si", "Si", "Si", "Si", "Si", "Si", "Si", "Si", "Si", "Si", "C", "C", "C", "C", "C", "C", "C", "C", "Si", "Si", "Si", "Si", "Si", "Si", "Si", "C", "Si", "Sc", "C", "Sc", "Sc", "Sc", "C", "Sc", "Sc", "Sc", "Si", "C", "C", "C", "C", "C", "Sc", "Sc", "Sc", "Sc", "Sc", "Sc", "Sc", "Sc", "Sc", "Sc", "Sc", "Sc", "Sc", "Sc", "Sc", "Sc", "Sc", "Sc", "Sc", "Sc", "Sc", "Sc", "Sc", "Sc", "Sc", "Sc", "Sc", "Sc"], "cartesian_positions_angstrom": [[1.972, 5.783, -14.956], [5.102, 3.082, -14.875], [7.66, 1.001, -14.856], [-1.146, 4.565, -14.83], [4.359, -0.048, -14.81], [-3.196, 7.103, -14.725], [1.597, 2.476, -14.531], [-1.29, 6.427, -13.562], [4.231, 5.333, -13.735], [0.126, 5.289, -12.111], [1.534, 8.002, -12.064], [-2.905, 5.36, -12.084], [-1.433, 2.645, -12.06], [2.966, 0.052, -12.04], [4.569, 7.816, -12.022], [4.414, 2.858, -11.955], [6.146, 3.556, -10.459], [7.689, 0.877, -10.433], [4.598, 0.908, -10.451], [-0.006, 3.554, -10.427], [1.513, 6.241, -10.437], [-1.516, 6.224, -10.406], [1.524, 0.856, -10.399], [4.647, 6.224, -10.37], [3.094, 3.544, -10.357], [1.564, 4.424, -9.816], [0.038, 1.789, -9.774], [6.144, 1.785, -9.768], [3.069, 7.056, -9.762], [4.592, 4.478, -9.738], [-1.52, 4.441, -9.756], [3.021, 1.793, -9.741], [-0.003, 7.112, -9.737], [-3.074, 7.1, -9.71], [1.532, 4.447, -7.896], [6.148, 1.778, -7.884], [-0.007, 1.776, -7.882], [3.072, 7.105, -7.875], [-1.547, 4.442, -7.87], [3.071, 1.766, -7.858], [4.622, 4.441, -7.856], [-0.004, 7.117, -7.86], [-3.068, 7.102, -7.835], [3.069, 5.325, -7.242], [1.531, 2.673, -7.245], [4.608, 2.665, -7.239], [0.003, 5.328, -7.246], [-1.539, 2.664, -7.244], [6.154, 0.002, -7.239], [-0.003, 0.002, -7.239], [-3.077, 5.327, -7.22], [3.075, 0.003, -7.215], [-0.002, 0.001, -5.346], [7.688, 2.665, -5.351], [6.153, 5.328, -5.335], [-1.539, 7.994, -5.332], [1.535, 2.667, -5.35], [-0.002, 5.33, -5.351], [1.538, 7.996, -5.348], [4.614, 2.664, -5.347], [3.074, 5.329, -5.348], [3.076, 7.106, -4.718], [6.152, 1.777, -4.717], [4.613, 4.44, -4.716], [-3.078, 7.105, -4.714], [-0.002, 1.777, -4.719], [-1.538, 4.441, -4.716], [-0.0, 7.106, -4.716], [3.075, 1.778, -4.716], [1.536, 4.442, -4.719], [3.077, 7.105, -2.831], [6.153, 1.776, -2.831], [4.615, 4.441, -2.831], [-3.077, 7.105, -2.831], [0.0, 1.776, -2.831], [-1.538, 4.441, -2.831], [0.0, 7.105, -2.831], [3.077, 1.776, -2.831], [1.538, 4.441, -2.831], [1.538, 6.217, -2.204], [4.615, 0.888, -2.204], [3.077, 3.553, -2.204], [4.615, 6.217, -2.204], [7.692, 0.888, -2.204], [6.153, 3.553, -2.204], [-1.538, 6.217, -2.204], [1.538, 0.888, -2.204], [0.0, 3.553, -2.204], [1.538, 6.217, -0.317], [4.615, 0.888, -0.317], [3.077, 3.553, -0.317], [4.615, 6.217, -0.317], [7.692, 0.888, -0.317], [6.153, 3.553, -0.317], [-1.538, 6.217, -0.317], [1.538, 0.888, -0.317], [0.0, 3.553, -0.317], [0.0, 0.0, 0.314], [7.692, 2.664, 0.314], [6.153, 5.329, 0.314], [-1.538, 7.993, 0.314], [1.538, 2.664, 0.314], [0.0, 5.329, 0.314], [1.538, 7.993, 0.314], [4.615, 2.664, 0.314], [3.077, 5.329, 0.314], [0.0, 0.0, 2.206], [7.692, 2.664, 2.206], [6.153, 5.329, 2.206], [-1.538, 7.993, 2.206], [1.538, 2.664, 2.206], [0.0, 5.329, 2.206], [1.538, 7.993, 2.206], [4.615, 2.664, 2.206], [3.077, 5.329, 2.206], [1.538, 6.217, 2.831], [4.615, 0.888, 2.831], [3.077, 3.553, 2.831], [4.615, 6.217, 2.831], [7.692, 0.888, 2.831], [6.153, 3.553, 2.831], [-1.538, 6.217, 2.831], [1.538, 0.888, 2.831], [0.0, 3.553, 2.831], [1.52, 6.213, 4.709], [4.607, 0.915, 4.718], [3.085, 3.549, 4.746], [4.604, 6.197, 4.735], [7.684, 0.886, 4.732], [6.178, 3.577, 4.773], [-1.555, 6.269, 4.659], [1.509, 0.874, 4.761], [0.024, 3.519, 4.671], [3.063, 7.092, 5.332], [6.153, 1.783, 5.36], [4.619, 4.435, 5.422], [-3.094, 7.072, 5.387], [-0.028, 1.781, 5.399], [-1.456, 4.502, 5.248], [-0.02, 7.136, 5.313], [3.048, 1.766, 5.376], [1.528, 4.428, 5.317], [-0.463, 5.167, 7.247], [3.032, 7.067, 7.203], [1.356, 4.43, 7.211], [6.098, 1.735, 7.218], [2.993, 1.745, 7.255], [-0.096, 7.035, 7.196], [-0.086, 1.822, 7.36], [-3.12, 7.011, 7.304], [4.548, 4.387, 7.36], [4.569, 7.948, 7.839], [2.934, 5.307, 7.838], [3.03, -0.027, 7.954], [4.569, 2.536, 7.932], [1.481, 7.902, 7.912], [1.518, 2.699, 7.922], [7.49, 2.589, 8.145], [-1.597, 4.5, 8.554], [5.899, 5.362, 8.341], [0.82, 5.116, 9.638], [1.591, 2.985, 9.818], [-0.138, 1.579, 9.92], [3.469, 6.891, 10.088], [3.802, 3.742, 10.225], [5.366, 5.528, 10.211], [5.407, 0.85, 10.498], [-2.023, 6.919, 10.506], [-2.199, 3.816, 10.693], [2.283, 1.558, 10.866], [0.179, 6.83, 11.191], [-0.188, 5.515, 11.622], [7.728, 0.663, 11.646], [5.213, 2.918, 11.863], [-0.869, 1.979, 11.918], [0.676, 3.523, 12.305], [4.933, 5.019, 12.542], [1.838, 6.89, 12.724], [0.532, 0.443, 12.866], [3.733, 1.713, 13.011], [6.728, 2.175, 13.293], [-1.266, 6.202, 13.401], [0.545, 5.54, 15.756], [3.73, 6.83, 15.559], [5.522, 0.776, 15.732], [3.037, 3.417, 15.606], [-2.365, 8.029, 15.696], [-0.2, 2.289, 15.603], [6.249, 4.508, 15.631], [1.042, 3.689, 18.176], [4.305, 4.946, 18.21], [1.758, 7.118, 18.328], [3.655, 1.524, 18.15], [-1.563, 6.019, 18.046], [0.339, 0.296, 18.202], [6.979, 2.588, 18.074], [0.314, 5.581, 20.682], [3.75, 6.82, 21.029], [5.62, 1.174, 20.64], [2.934, 3.351, 20.698], [-2.185, 7.904, 20.534], [-0.241, 2.226, 20.692], [6.327, 4.469, 20.595]]}}], "notes_on_the_results": {"notes": ["in all of its cells the two crystals have mixed, so the interface isn't abrupt: the barrier there is that of the mixed layer found, and not of the contact's own crystal and face, and the interface energy includes the heat of that reaction, as far as this thin cell and short search let it go", "the search could add or remove atoms at the chemical potentials given, as if from a reservoir, and the interface energy includes what that gained; had the two crystals been their only source, with pure elements left over, the same cells would give −0.22 J/m², or less if those elements reacted in turn"]}, "run_times": ["structure search with the learned potential PET-MAD, 2 runs (89 to 203 atoms): 505 to 882 s each on 16 vCPUs (AMD EPYC).", "r²SCAN relaxation in our DFT code, 2 runs (89 to 203 atoms): 141 to 199 s each on 16 vCPUs (AMD EPYC).", "r²SCAN single point in our DFT code (89 atoms): 286 s on 16 vCPUs (AMD EPYC).", "r²SCAN single point in our DFT code (203 atoms): 255 s on 16 vCPUs (AMD EPYC)."]}